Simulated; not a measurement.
{"formula": "NaCdAcBr6", "space_group": "P-31c", "property": "orbital make-up of the electronic states", "method": {"name": "r²SCAN+rVV10, with Löwdin's projections of the states", "program": "our DFT code", "known_error": "In our tests on 61 crystals, our DFT code and VASP agreed within 0.05 eV on a centre and 1 point on a share nine times in ten, but another choice of orbitals often changes a share by 10 to 60% of itself, and typically moves a centre by 0.1 eV, or by 0.3 for an early metal's d and 0.7 for a metal's p."}, "notes": ["Our DFT code projects the states on free atoms' orbitals, made orthogonal by Löwdin's method, and our own script averages over energy, so counts and shares are approximate.", "A shell's centre is the mean energy of the middle 80% of its filled states, over all its element's atoms, and its marks are the means around their 10% and 90% points. Its count includes its share of the bonds, so a formally empty shell has one too.", "In our tests against measurement (in arXiv:1505.05245 and arXiv:2007.11150), r²SCAN put the d states of Zn and Cd 1.6 to 3.2 eV too high.", "The shares of the highest filled and the lowest empty state are means over any states that are degenerate with them. Those within 0.3 eV can differ, since a flatter band nearby can outweigh that state.", "The d shell of Ac is wide enough to take in part of the neighbours' states, so its weight in the filled states can be too high.", "The f shell of Ac is empty in the free atom, so its count is mixed in from other states, and its weight in the filled states depends much on the projection.", "These states are calculated without spin–orbit coupling, which would split Br 4p.", "The remaining notes are on the crystal's structure and ground state.", "The gap of a halide in r²SCAN+rVV10 is typically 25 to 35% too narrow, by our tests."], "caution": "Some of these results are doubtful; see the notes after them.", "structure": {"cell": {"a": 7.313, "c": 12.893}, "sites": [["Na", "2b", 0, 0, 0], ["Cd", "2c", "1/3", "2/3", 0.25], ["Ac", "2d", "2/3", "1/3", 0.25], ["Br", "12i", 0.0276, 0.3557, 0.1233]], "relaxed_in": "r²SCAN+rVV10", "starting_structure": "a calculated one from the Alexandria database"}, "values": {"filled_shells": {"Cd 4d": {"electrons_per_atom": 10.0, "centre_eV": -6.91, "lower_mark_eV": -7.0, "upper_mark_eV": -6.9}, "Ac 6d": {"electrons_per_atom": 1.6, "centre_eV": null, "lower_mark_eV": null, "upper_mark_eV": -0.6}, "Ac 5f": {"electrons_per_atom": 0.4, "centre_eV": -0.95, "lower_mark_eV": -2.5, "upper_mark_eV": -0.2}, "Br 4p": {"electrons_per_atom": 5.5, "centre_eV": -1.09, "lower_mark_eV": -2.4, "upper_mark_eV": -0.2}}, "shares_within_0.3_eV_of_the_valence_band_top_percent": {"Br 4p": 96, "Ac 6d": 1, "Ac 5f": 1, "Cd 4d": 1, "the rest": 1}, "shares_within_0.3_eV_of_the_conduction_band_bottom_percent": {"Br 4p": 15, "Ac 6d": 6, "the rest": 78}, "shares_of_the_highest_filled_state_percent": {"Br 4p": 98, "Ac 5f": 2}, "shares_of_the_lowest_empty_state_percent": {"Br 4p": 11, "Ac 6d": 4, "the rest": 85}}, "ground_state": {"method": "r²SCAN+rVV10", "program": "our DFT code", "energy_above_hull_meV_per_atom": 91, "magnetic_order": "none"}, "notes_on_the_results": {"notes": ["Part of Ac 6d lies far down, among the s bands, which pull its lower mark down to −13.4 eV, and can pull its centre too, which comes out at −3.52 eV, so neither is given as a value.", "Energies are from the valence-band top, and states are counted down to −12 eV, or −17 for Cd 4d, Ac 6d and Br 4p. A shell may have gaps between its marks, so its centre is a mean and needn't be a level. Weight in a distant band can pull a mark far out, and the centre too.", "The rest of the states lies in shells that aren't named, such as most elements' outer s, or in no orbital, as between the atoms. At the conduction-band bottom it is so large that the named shells are a poor description. Most metals' empty p shells aren't projected on, so their neighbours' counts and shares take in part of that weight."]}, "run_times": {"this_property": ["Our DFT code, r²SCAN+rVV10 single point with density of states (18 atoms, 48 k-points, 405-point k-mesh for the density of states): 42 s on 16 vCPUs (Intel Xeon)."]}}